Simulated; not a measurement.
{"formula": "Cs2Y2ZrS6", "space_group": "C2/m", "property": "spin–orbit splittings at the band edges", "method": {"name": "r²SCAN with spin–orbit coupling", "program": "dft", "known_error": "In our tests on 11 semiconductors with no atom heavier than tellurium, r²SCAN's split-off energies were typically 5% under the measured ones (in Carrier and Wei, arXiv:cond-mat/0403409), while its gaps are usually too narrow, and its spin splittings have had only one test against measurement (Sakano et al., arXiv:1205.3005)."}, "notes": ["The bands, and so the gap, were made self-consistent with spin–orbit coupling, with no atom moved.", "The crystal has an inversion, which with time reversal keeps every level twofold, so no band's spins are split.", "Coordinates of k are in the reciprocal axes of the conventional cell.", "The remaining notes are on the crystal's structure and ground state.", "The gap in r²SCAN+rVV10 is typically 20 to 30% too narrow, by our tests."], "structure": {"cell": {"a": 6.801, "b": 11.728, "c": 8.485, "beta": 105.97}, "sites": [["Cs", "4g", 0, 0.1694, 0], ["Y", "4h", 0, 0.3333, 0.5], ["Zr", "2c", 0, 0, 0.5], ["S", "4i", 0.2556, 0, 0.3226], ["S", "8j", 0.2203, 0.1583, 0.6784]], "relaxed_in": "r²SCAN+rVV10", "starting_structure": "a calculated one from the Alexandria database"}, "values": {"r²SCAN_gap_without_the_coupling_eV": 2.27, "r²SCAN_gap_with_the_coupling_eV": 2.24, "valence_top_at": "Γ", "conduction_bottom_at": "zone-boundary point k = (0, 1, 0)", "valence_spin_splitting_meV": 0, "valence_spin_splitting_coefficient_α_eV_Å": 0, "conduction_spin_splitting_meV": 0, "conduction_spin_splitting_coefficient_α_eV_Å": 0}, "ground_state": {"method": "r²SCAN+rVV10", "program": "dft", "energy_above_hull_meV_per_atom": 0, "magnetic_order": "none"}, "notes_on_the_results": {"notes": ["Without the coupling, neither edge is a threefold level that lies clear of the other bands, so no split-off energy is given."]}, "run_times": {"this_property": ["r²SCAN single point, 2 runs (11 atoms): 6 s (30 k-points) and 12 s (135 k-points) on 4 vCPUs (AMD EPYC).", "r²SCAN single point with band energies (11 atoms, 30 k-points, bands at 77 k-points): 9 s on 16 vCPUs (AMD EPYC).", "r²SCAN single point with band energies (11 atoms, 30 k-points, bands at 10 k-points): 6 s on 4 vCPUs (AMD EPYC).", "r²SCAN+SOC single point with band energies (11 atoms, 30 k-points, with a search for the band edges over many further k-points): 9 s on 16 vCPUs (AMD EPYC).", "Together these used 6.4 vCPU-minutes."]}}